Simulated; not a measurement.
{"formula": "ZnIn2TeSe3", "space_group": "P1", "property": "surface energy and band edges", "of": {"face": "(0 1 -1)", "terminations": ["Se, with Zn at 0.63 Å beneath it as cut", "Se, with In at 0.77 Å beneath it as cut"]}, "method": {"name": "r²SCAN+rVV10 on a slab", "program": "dft"}, "notes": ["The cut breaks 2.6 In–Se (2.61 Å) and 2.6 Zn–Se (2.47 Å) bonds per nm², for the two new faces together.", "The slab's two sides differ, so its energy and stress are their means, and any pair of numbers is in the order of the terminations.", "The slab is bare and stoichiometric. A learned potential (PET-OMat) chose its cut.", "The values leave out spin–orbit coupling.", "The remaining notes are on the crystal's structure and ground state.", "The gap in r²SCAN+rVV10 is typically 20 to 30% too narrow, by our tests."], "caution": "Some of these results are doubtful; see the notes after them.", "values": {"mean_surface_energy_J_per_m2": null, "ionisation_energy_eV": null, "electron_affinity_eV": null}, "structure": {"cell": {"a": 5.817, "b": 5.836, "c": 7.105, "alpha": 113.3, "beta": 113.18, "gamma": 90.82}, "sites": [["Zn", "1a", 0, 0, 0], ["In", "1a", 0.2588, 0.7745, 0.5139], ["In", "1a", 0.4881, 0.5154, 0.0026], ["Te", "1a", 0.8619, 0.3536, 0.2822], ["Se", "1a", 0.0892, 0.1414, 0.7466], ["Se", "1a", 0.385, 0.9214, 0.26], ["Se", "1a", 0.6464, 0.6243, 0.7455]], "relaxed_in": "r²SCAN+rVV10", "starting_structure": "a calculated one from the Open Quantum Materials Database", "slab": {"atoms": 28, "thickness_A": 20.8, "surface_cell": {"a": 5.82, "b": 7.19, "gamma": 66.4}}}, "ground_state": {"method": "r²SCAN+rVV10", "program": "dft", "energy_above_hull_meV_per_atom": 9, "magnetic_order": "none"}, "notes_on_the_results": {"notes": ["As cut, the slab has an electric field inside, from a polar cut or from charge that passes between its sides, and it wasn't relaxed. Another termination of this face needn't have one. Such a field tilts a slab's levels, and makes its energy depend on its thickness. So its figures are unreliable, and none is given as a value."], "on_the_method": {"known_error": "None applies, since it gives no value."}}, "run_times": {"this_property": ["The learned potential PET-OMat, first guess at the structure, which DFT may not use (7 atoms): 10 s on 4 vCPUs (AMD EPYC).", "The learned potential PET-OMat, screening and relaxations of candidate slabs, 6 runs (at most 128 atoms): from 55 s (1 face) to 4.2 min (14 faces) on 16 vCPUs (AMD EPYC), summing to 10 min.", "r²SCAN+rVV10 single point, 34 runs: from 9 s (14 atoms, 40 k-points) to 4.7 min (56 atoms, 50 k-points, cell with vacuum) on 16 vCPUs (AMD EPYC), summing to 41 min.", "r²SCAN+rVV10 single point, 6 runs (7 atoms): from 10 s to 13 s (both of those: 60 k-points) on 4 vCPUs (AMD EPYC), summing to 69 s.", "r²SCAN+rVV10 relaxation in a fixed cell, 2 runs (6 k-points, cell with vacuum): 78 s (42 atoms, 7 steps) and 3.6 min (56 atoms, 17 steps) on 16 vCPUs (AMD EPYC).", "r²SCAN+rVV10 single point with band energies (56 atoms, 15 k-points, bands at 22 k-points, cell with vacuum): 3.2 min on 16 vCPUs (AMD EPYC).", "r²SCAN+rVV10 single point with band energies, 2 runs (7 atoms, bands at 1 k-point): 8 s (45 k-points) and 16 s (100 k-points) on 4 vCPUs (AMD EPYC).", "HSE06 single point with band energies (7 atoms, 100 k-points, bands at 2 k-points): 40 s on 16 vCPUs (AMD EPYC).", "HSE06 single point (42 atoms, 6 k-points, cell with vacuum): 3.3 min on 16 vCPUs (AMD EPYC).", "Together these used 17 vCPU-hours.", "These runs were for 11 cuts of its faces together."]}}